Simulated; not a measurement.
{"material": "amorphous SiO₂/largely crystalline HfO₂ with an oxide layer of 75% Zr and 25% Nb", "family": "dipole layers between amorphous silica and largely crystalline hafnia", "design": {"dopant": "Nb", "codopant": "Zr", "share": 75}, "added_cations_1e14_per_cm2": {"Nb": 1.81, "Zr": 5.44}, "method": "Learned potentials made this structure. NEP89 quenched the two films, and PET-MAD relaxed them, and then, with every mass set to 25 u, melted the middle of the stack at 5000 K, held it at 3200 K for 4.5 ps, cooled it to 1400 K in 9 ps and then to 100 K, and relaxed it. r²SCAN at 500 eV (PAW, Γ point, dipole correction) then relaxed it for up to 12 steps, towards 0.12 eV/Å. Atoms tagged 0 stayed where the potentials put them, and those tagged 2 moved as one body. The undoped stacks' and crystalline oxides' values were calculated beforehand in the DFT code, with the same PAW files. A threshold shift is the vacuum step of a blank, which is the same stack with a layer of HfO₂, less this stack's.", "check_against_measurements": "This method missed its check: for six elements, differences between mean shifts were 0.32 V off, where 0.25 was allowed and predicting no change gives 0.44. That supports a large change's direction, and not its size. The other quantities are unchecked. No measured shift was compared for Nb. No measured shift was compared for Zr.", "limits": "There is no silicon channel, gate metal or fixed charge, and the layer was put at the interface by hand. The potentials have no explicit long-range electrostatics. PET-MAD's energies favour large dipoles more than r²SCAN's do, so it probably exaggerates differences between layers. The slab's free faces can set its gap. The melt's height is fixed by an assumed volume for each oxide, which the added thickness mostly repeats.", "note": "This is one small glass. Its step scatters from glass to glass by 0.6 to 1.2 V, depending on the layer, so only the mean of many is a prediction. A state's shares are as the DFT code divides it among the atoms, and another division would give other shares.", "zero_of_the_shifts": "The blank only adds HfO₂ to HfO₂, which should shift nothing, yet its vacuum step lies 0.26 ± 0.05 V from that of the stack with no layer, for an unknown cause. So the zero of these shifts is unsure by about that much, and those from the blank were mostly more negative than the measured ones. This layer's mean shift is negative from the blank and positive from the stack with no layer, so the calculation doesn't show which way it moves a threshold.", "threshold_shift_of_all_cells_V": {"mean": -0.087, "standard_error": 0.065, "cells": 128, "mean_from_the_stack_with_no_layer": 0.178}, "r2SCAN": {"vacuum_step_hafnia_less_silica_eV": -0.404, "slab_gap_eV": 3.08, "highest_filled_state_shares": {"O": 0.95, "Si": 0.0, "Hf": 0.03, "Zr": 0.01, "Nb": 0.0}, "lowest_empty_state_shares": {"O": 0.34, "Si": 0.02, "Hf": 0.0, "Zr": 0.17, "Nb": 0.47}, "threshold_shift_V": -1.097, "largest_force_left_eV_per_angstrom": 0.1, "dopants": {"Nb": {"effective_coordination_number": 4.53, "oxygen_bond_angstrom": 1.928, "share_of_its_oxygens_on_Si": 0.44, "share_of_its_oxygens_on_Hf": 0.22}, "Zr": {"effective_coordination_number": 4.7, "oxygen_bond_angstrom": 2.051, "share_of_its_oxygens_on_Si": 0.42, "share_of_its_oxygens_on_Hf": 0.38}}, "Si_O_Si_bridges": 41, "oxygens_on_one_Si": 14, "O_O_bonds": 0}, "structure_from_the_learned_potentials": {"cell_angstrom": [10.5, 10.5, 29.0], "elements": "O Si O O O O Si O O O Si O O O Si O O Si O Si O Si O O O Si O Si Si O Si Si O O O O Si O O O O O Si O O O O O Si Si Si Si O O O O O O O O Si O O Si Si Si O O Si O Si O O Hf O Hf Hf Hf Hf O Hf O Hf Hf O O Hf O Hf O Hf O Hf O O Hf O O O Hf O Hf O O O O O O O O O O Hf O O O O O O O O O O O Hf Hf Hf O Hf O O Hf O O O O Hf O Hf O Hf O O O Zr O O O Zr Zr Zr Nb O O O O O O O Zr O O O Zr Nb O O O O", "tags": "0101000010011010010001010111010000100011110111101101010110111110100100111122112212211212121122221111122122211221212221111222122111121211122221211111111111111111111111111", "positions_angstrom": [[2.121, 7.28, 5.012], [6.305, 8.652, 9.726], [10.264, 1.556, 7.747], [5.354, 9.858, 10.219], [2.691, 8.242, 7.501], [8.355, 8.876, 6.566], [4.831, 10.38, 5.895], [0.05, 10.174, 5.786], [9.22, 9.219, 12.543], [6.27, 8.581, 8.134], [0.687, 0.964, 6.523], [2.036, 8.227, 12.03], [1.764, 2.859, 9.325], [10.127, 7.461, 5.383], [1.261, 7.052, 11.217], [0.096, 8.623, 7.799], [5.405, 4.219, 6.162], [5.224, 5.633, 9.969], [1.073, 3.748, 7.352], [0.381, 2.865, 8.506], [3.674, 9.359, 5.317], [9.865, 2.012, 11.041], [3.021, 3.514, 5.489], [7.778, 8.941, 10.33], [0.8, 4.905, 5.028], [5.32, 0.142, 11.654], [6.111, 1.629, 18.309], [3.704, 2.744, 15.714], [0.868, 6.426, 5.595], [6.053, 4.861, 11.158], [1.425, 3.586, 5.776], [3.498, 0.993, 8.118], [4.831, 1.484, 5.421], [4.603, 10.494, 7.488], [6.74, 10.196, 12.355], [6.742, 6.724, 6.404], [9.913, 8.779, 6.336], [4.023, 2.496, 7.72], [3.224, 0.892, 9.741], [2.84, 3.005, 11.572], [7.844, 7.072, 12.633], [9.608, 2.906, 12.357], [6.857, 8.356, 6.648], [3.692, 5.285, 10.326], [1.636, 5.543, 11.731], [9.792, 3.019, 9.731], [5.739, 7.194, 10.365], [1.055, 6.288, 7.214], [2.951, 4.63, 11.624], [8.989, 2.4, 13.788], [1.317, 7.613, 8.104], [9.364, 7.609, 12.719], [0.813, 2.128, 5.373], [10.174, 7.118, 11.417], [2.126, 0.716, 7.266], [4.608, 2.47, 14.308], [5.362, 1.773, 11.628], [6.137, 9.443, 5.652], [8.762, 0.825, 10.951], [1.535, 7.266, 9.644], [3.277, 8.745, 12.965], [0.852, 1.286, 11.127], [3.869, 4.787, 12.955], [5.452, 5.758, 6.775], [8.165, 9.957, 11.575], [3.242, 7.932, 5.984], [4.287, 6.706, 6.168], [3.996, 10.115, 12.42], [4.372, 2.923, 6.177], [5.309, 5.519, 8.382], [2.216, 1.929, 10.527], [6.15, 4.843, 13.809], [2.191, 3.118, 15.261], [7.823, 5.726, 18.612], [2.562, 3.394, 21.967], [4.312, 4.808, 22.453], [4.332, 5.767, 18.788], [9.509, 3.163, 19.928], [4.312, 10.055, 22.466], [6.066, 5.92, 22.173], [6.101, 8.422, 19.87], [9.561, 3.39, 21.971], [0.812, 4.805, 22.453], [2.567, 8.545, 19.796], [9.53, 4.556, 18.437], [2.562, 0.668, 22.17], [9.621, 8.459, 19.826], [4.311, 8.681, 23.938], [0.73, 0.717, 18.572], [7.808, 3.433, 23.926], [4.532, 0.348, 18.137], [8.004, 0.674, 16.543], [9.563, 2.139, 23.555], [2.561, 8.642, 21.983], [4.308, 3.436, 23.924], [0.813, 10.054, 22.466], [1.643, 2.546, 18.02], [0.896, 7.301, 20.045], [0.796, 1.953, 20.242], [0.81, 5.801, 18.644], [4.399, 9.773, 20.09], [7.814, 4.806, 22.456], [0.812, 6.24, 23.984], [7.814, 9.778, 20.309], [4.313, 0.997, 23.983], [6.059, 3.396, 21.969], [6.06, 8.643, 21.983], [0.763, 4.555, 20.311], [7.832, 7.263, 19.944], [0.813, 0.996, 23.985], [0.815, 3.434, 23.924], [9.612, 9.846, 18.338], [2.562, 7.387, 23.562], [6.054, 4.563, 18.489], [7.818, 6.24, 23.987], [9.562, 0.663, 22.175], [6.064, 0.668, 22.173], [2.607, 4.794, 18.51], [7.823, 4.533, 20.352], [6.375, 9.571, 18.161], [0.845, 9.795, 20.278], [9.563, 5.918, 22.169], [9.56, 8.639, 21.982], [4.312, 6.241, 23.982], [5.967, 3.03, 19.821], [7.811, 10.053, 22.468], [6.062, 2.144, 23.554], [2.625, 7.312, 18.092], [2.453, 3.173, 19.824], [7.762, 2.029, 20.138], [9.518, 1.916, 18.342], [2.563, 2.144, 23.552], [4.334, 4.196, 16.207], [2.561, 5.92, 22.168], [4.315, 4.46, 20.358], [4.297, 7.235, 20.136], [7.881, 0.637, 18.57], [7.812, 0.994, 23.988], [9.564, 7.386, 23.562], [0.812, 8.681, 23.938], [6.064, 7.389, 23.564], [5.936, 7.052, 18.182], [7.808, 8.68, 23.94], [4.055, 1.964, 19.59], [6.064, 6.461, 12.621], [3.901, 1.47, 16.624], [0.469, 1.001, 16.429], [8.309, 8.586, 15.777], [0.54, 3.144, 16.37], [9.485, 10.337, 15.708], [4.203, 5.618, 14.848], [2.582, 8.49, 16.304], [2.828, 6.763, 15.605], [4.396, 9.114, 16.701], [4.365, 7.533, 12.872], [7.34, 2.521, 13.502], [7.839, 6.262, 16.601], [9.527, 3.27, 15.018], [2.763, 9.096, 14.458], [9.73, 6.926, 16.044], [0.503, 5.372, 16.564], [10.037, 7.114, 14.07], [9.323, 0.851, 13.995], [6.504, 8.029, 16.469], [5.69, 3.134, 12.997], [0.637, 8.618, 16.24], [5.639, 7.02, 14.994], [2.447, 9.971, 18.192], [9.694, 7.117, 18.211]]}, "structure_after_r2SCAN": {"cell_angstrom": [10.5, 10.5, 29.0], "elements": "O Si O O O O Si O O O Si O O O Si O O Si O Si O Si O O O Si O Si Si O Si Si O O O O Si O O O O O Si O O O O O Si Si Si Si O O O O O O O O Si O O Si Si Si O O Si O Si O O Hf O Hf Hf Hf Hf O Hf O Hf Hf O O Hf O Hf O Hf O Hf O O Hf O O O Hf O Hf O O O O O O O O O O Hf O O O O O O O O O O O Hf Hf Hf O Hf O O Hf O O O O Hf O Hf O Hf O O O Zr O O O Zr Zr Zr Nb O O O O O O O Zr O O O Zr Nb O O O O", "tags": "0101000010011010010001010111010000100011110111101101010110111110100100111122112212211212121122221111122122211221212221111222122111121211122221211111111111111111111111111", "positions_angstrom": [[2.121, 7.28, 5.012], [6.304, 8.679, 9.726], [10.264, 1.556, 7.747], [5.362, 9.887, 10.222], [2.691, 8.242, 7.501], [8.355, 8.876, 6.566], [4.831, 10.38, 5.895], [0.05, 10.174, 5.786], [9.256, 9.267, 12.504], [6.27, 8.581, 8.134], [0.687, 0.964, 6.523], [2.066, 8.261, 12.003], [1.767, 2.865, 9.315], [10.127, 7.461, 5.383], [1.298, 7.069, 11.216], [0.096, 8.623, 7.799], [5.405, 4.219, 6.162], [5.239, 5.649, 9.974], [1.073, 3.748, 7.352], [0.381, 2.865, 8.506], [3.674, 9.359, 5.317], [9.873, 2.029, 11.029], [3.021, 3.514, 5.489], [7.785, 8.98, 10.307], [0.8, 4.905, 5.028], [5.337, 0.167, 11.664], [6.149, 1.72, 18.333], [3.804, 2.824, 15.685], [0.868, 6.426, 5.595], [6.087, 4.89, 11.155], [1.425, 3.586, 5.776], [3.498, 0.993, 8.118], [4.831, 1.484, 5.421], [4.603, 10.494, 7.488], [6.754, 10.199, 12.358], [6.742, 6.724, 6.404], [9.913, 8.779, 6.336], [4.023, 2.496, 7.72], [3.226, 0.903, 9.738], [2.812, 3.015, 11.572], [7.894, 7.115, 12.603], [9.69, 2.935, 12.344], [6.857, 8.356, 6.648], [3.717, 5.275, 10.338], [1.676, 5.573, 11.756], [9.792, 3.037, 9.718], [5.739, 7.222, 10.36], [1.055, 6.288, 7.214], [2.977, 4.637, 11.647], [9.066, 2.458, 13.784], [1.317, 7.613, 8.104], [9.411, 7.66, 12.706], [0.813, 2.128, 5.373], [10.211, 7.147, 11.406], [2.126, 0.716, 7.266], [4.714, 2.499, 14.3], [5.377, 1.794, 11.636], [6.137, 9.443, 5.652], [8.734, 0.877, 10.949], [1.559, 7.253, 9.634], [3.291, 8.752, 12.973], [0.842, 1.27, 11.077], [3.908, 4.766, 12.966], [5.452, 5.758, 6.775], [8.173, 9.988, 11.56], [3.242, 7.932, 5.984], [4.287, 6.706, 6.168], [4.028, 10.112, 12.429], [4.372, 2.923, 6.177], [5.309, 5.519, 8.382], [2.213, 1.935, 10.521], [6.197, 4.906, 13.783], [2.293, 3.203, 15.221], [7.855, 5.815, 18.612], [2.603, 3.485, 21.967], [4.354, 4.899, 22.453], [4.382, 5.866, 18.793], [9.553, 3.266, 19.931], [4.353, 10.146, 22.466], [6.108, 6.011, 22.173], [6.141, 8.516, 19.87], [9.602, 3.481, 21.971], [0.853, 4.896, 22.453], [2.598, 8.651, 19.812], [9.56, 4.665, 18.446], [2.603, 0.759, 22.17], [9.663, 8.559, 19.819], [4.352, 8.772, 23.938], [0.777, 0.827, 18.574], [7.849, 3.524, 23.926], [4.584, 0.443, 18.144], [8.047, 0.775, 16.555], [9.604, 2.23, 23.555], [2.602, 8.733, 21.983], [4.35, 3.527, 23.924], [0.854, 10.145, 22.466], [1.674, 2.684, 18.014], [0.937, 7.398, 20.055], [0.857, 2.055, 20.239], [0.849, 5.897, 18.655], [4.443, 9.871, 20.079], [7.855, 4.897, 22.456], [0.853, 6.331, 23.984], [7.855, 9.87, 20.302], [4.354, 1.088, 23.983], [6.1, 3.487, 21.969], [6.101, 8.734, 21.983], [0.804, 4.657, 20.307], [7.873, 7.362, 19.927], [0.854, 1.087, 23.985], [0.856, 3.525, 23.924], [9.663, 9.945, 18.326], [2.604, 7.478, 23.562], [6.094, 4.653, 18.486], [7.859, 6.331, 23.987], [9.603, 0.754, 22.175], [6.105, 0.759, 22.173], [2.657, 4.918, 18.509], [7.852, 4.632, 20.347], [6.422, 9.66, 18.152], [0.885, 9.897, 20.272], [9.605, 6.009, 22.169], [9.601, 8.73, 21.982], [4.353, 6.332, 23.982], [6.009, 3.13, 19.83], [7.852, 10.144, 22.468], [6.104, 2.235, 23.554], [2.653, 7.437, 18.102], [2.502, 3.285, 19.825], [7.802, 2.133, 20.146], [9.562, 2.001, 18.367], [2.604, 2.235, 23.552], [4.434, 4.272, 16.169], [2.602, 6.011, 22.168], [4.358, 4.555, 20.353], [4.337, 7.333, 20.134], [7.922, 0.74, 18.587], [7.854, 1.086, 23.988], [9.605, 7.477, 23.562], [0.854, 8.772, 23.938], [6.105, 7.48, 23.564], [5.973, 7.148, 18.172], [7.849, 8.771, 23.94], [4.08, 2.062, 19.574], [6.114, 6.525, 12.623], [3.961, 1.566, 16.622], [0.53, 1.109, 16.44], [8.364, 8.674, 15.773], [0.644, 3.25, 16.331], [9.536, 10.427, 15.76], [4.255, 5.71, 14.832], [2.628, 8.582, 16.344], [2.932, 6.828, 15.672], [4.438, 9.218, 16.675], [4.346, 7.504, 12.89], [7.424, 2.6, 13.471], [7.891, 6.362, 16.602], [9.615, 3.364, 14.981], [2.77, 9.106, 14.455], [9.777, 7.008, 16.048], [0.548, 5.45, 16.569], [10.081, 7.179, 14.062], [9.372, 0.907, 14.016], [6.558, 8.127, 16.461], [5.765, 3.189, 12.973], [0.683, 8.699, 16.244], [5.714, 7.1, 14.97], [2.493, 10.072, 18.185], [9.747, 7.223, 18.205]]}, "run_times": ["melt and quench of 2 cells with the learned potential PET-MAD, 64 runs (169 atoms): 2,537 to 5,374 s each on 4 vCPUs (AMD EPYC, Intel Xeon).", "r²SCAN relaxation, 128 runs (169 atoms): 93 to 1,081 s each on 16 vCPUs (AMD EPYC, Intel Xeon).", "HSE06 single point, 4 runs (169 atoms): 486 to 819 s each on 16 vCPUs (AMD EPYC, Intel Xeon)."]}